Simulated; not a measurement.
{"formula": "Cs4MnF6", "space_group": "R-3c", "property": "electric field gradients and quadrupole couplings", "method": {"name": "r²SCAN+U (U = 1.7 eV on Mn)", "program": "dft", "known_error": "In our tests on 74 crystals, none a known magnet or with a U, 83 quadrupole couplings lay typically 10% from the measured ones, but small ones can be far off, and in four salts with nearly degenerate d orbitals Fe's Mössbauer splittings were mostly 1.6 to 3 times too large."}, "notes": ["The gradients are for atoms at rest. Vzz is the tensor's principal value of largest size. A coupling is the size of eQVzz/h, for the isotope's tabulated quadrupole moment Q (Stone, IAEA, INDC(NDS)-0833, 2021). A site's number counts its element's sites in the structure's order.", "The gradients are those of the magnetic state, whose order, uneven filling of the orbitals or slight distortion can give a site a gradient or an asymmetry that the structure's symmetry forbids. Where it makes a site's atoms differ, the largest is given. An NQR line leaves out the hyperfine field of that order, which would split it.", "The remaining notes are on the crystal's structure and ground state.", "In our tests on five chlorides and bromides, the gap in r²SCAN with a U was up to 1.5 eV too narrow. We have tested no fluoride, whose gap may be several eV too narrow.", "r²SCAN+U can choose the wrong magnetic order, or give one to a crystal that really has none."], "caution": "The crystal's structure or ground state is in some doubt; see the notes after the results.", "structure": {"cell": {"a": 11.081, "c": 14.167}, "sites": [["Cs", "6a", 0, 0, 0.25], ["Cs", "18e", 0.3639, 0, 0.25], ["Mn", "6b", 0, 0, 0], ["F", "36f", 0.0171, 0.1665, 0.4121]], "relaxed_in": "r²SCAN+U (U = 1.7 eV on Mn)", "starting_structure": "a calculated one from the Alexandria database"}, "values": {"sites": {"Cs1": {"Vzz_1e21_V_per_m2": -25.7, "asymmetry": 0.0, "isotope": "133Cs", "quadrupole_coupling_size_MHz": 2.13, "highest_NQR_line_MHz": 0.457}, "Cs2": {"Vzz_1e21_V_per_m2": -12.3, "asymmetry": 0.24, "isotope": "133Cs", "quadrupole_coupling_size_MHz": 1.02, "highest_NQR_line_MHz": 0.217}, "Mn": {"Vzz_1e21_V_per_m2": 0.146, "asymmetry": 0.0, "Vzz_axis": "along c", "isotope": "55Mn", "quadrupole_coupling_size_MHz": 1.16, "highest_NQR_line_MHz": 0.349}, "F": {"Vzz_1e21_V_per_m2": 3.72, "asymmetry": 0.16}}}, "ground_state": {"method": "r²SCAN+U", "program": "dft", "energy_above_hull_meV_per_atom": 18, "magnetic_order": "ferromagnetic", "kind_of_order_is_decided_in_this_method": false}, "notes_on_the_results": {"notes": ["By Löwdin's projections, Mn's d orbitals hold 5.19 electrons, and dxy + dx²−y² − (dxz + dyz)/2 − dz² is 0.00, with z along the axis of Vzz. These counts move charge from anions to cations, so they compare only between sites with like neighbours, and to about 0.03 electron. A positive imbalance makes Vzz more positive, but uneven p orbitals, which aren't counted, often outweigh it.", "The remaining notes are on the crystal's structure and ground state.", "The magnetic order is undecided, since the lowest states are too close to rank with confidence.", "The gap depends on the order: in r²SCAN+U and on the same k-points, another state, with opposed spins and no net moment, has a gap that is 0.06 eV wider."]}, "run_times": {"this_property": ["r²SCAN+U single point with electric field gradients (22 atoms, 108 k-points, spin-polarised): 27 s on 16 vCPUs (Intel Xeon).", "r²SCAN+U single point (22 atoms, 108 k-points, spin-polarised): 26 s on 16 vCPUs (AMD EPYC).", "Together these used 14 vCPU-minutes."]}}